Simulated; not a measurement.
{"series": "GaN with n B on cation sites, in a cell of 48 formula units, stress-free", "what_changes": "the number n", "about": "These values are gathered from the members' own records, and the series may have further members that aren't given here. A pair of members is compared in the methods that have both. The methods disagree on it if two put it in opposite orders, each by more than any stated margin, and it's otherwise too close to tell if one is within that margin. Signs are counted likewise. A percentage is null where the mean size is within the margin. Agreement between methods doesn't show that they're right.", "quantities": [{"quantity": "the rock salt phase's energy over the wurtzite phase's, in meV per formula unit", "methods_and_checks": ["DFT, from structures that the learned potential PET-MAD proposed. Each semilocal functional has its own relaxations, and any other method is a single point on those of r²SCAN+rVV10. Rock salt's cations are always quasi-random. The nearest checks against measurements follow, for r²SCAN+rVV10. The dopant's share past which rock salt is lower than wurtzite, against where it first appears in films: 33% off on 4 values (mark 25%). This missed our marks. It's 49% against 35 to 40% in AlScN, 37% against 58% in ZnMgO, and 19% against 30% in AlCrN."], "members": [{"member": "n = 0 (Ga48N48)", "r²SCAN+rVV10": 891.3, "r²SCAN": 947.1, "PBEsol": 860.5, "LDA": 880.6, "HSE06": 955.1, "RPA@r²SCAN": 882.7}, {"member": "n = 1 (Ga47BN48)", "r²SCAN+rVV10": 886.9, "r²SCAN": 938.2, "PBEsol": 855.0, "LDA": 877.5, "HSE06": 946.8}, {"member": "n = 2 (Ga46B2N48)", "note": "Its own record lists a doubt. In r²SCAN, the rock salt phase distorted past our own limit of 0.40 Å rms. In PBEsol, the rock salt phase distorted past our own limit of 0.40 Å rms.", "r²SCAN+rVV10": 882.2, "LDA": 874.3, "HSE06": 937.9}, {"member": "n = 3 (Ga45B3N48)", "note": "No value, as the rock salt phase distorted past our own limit of 0.40 Å rms."}, {"member": "n = 4 (Ga44B4N48)", "note": "No value, as the rock salt phase distorted past our own limit of 0.40 Å rms."}, {"member": "n = 6 (Ga42B6N48)", "note": "No value, as the rock salt phase distorted past our own limit of 0.40 Å rms."}, {"member": "n = 8 (Ga40B8N48)", "note": "No value, as the rock salt phase distorted past our own limit of 0.40 Å rms."}, {"member": "n = 10 (Ga38B10N48)", "note": "No value, as the rock salt phase distorted past our own limit of 0.40 Å rms."}, {"member": "n = 12 (Ga36B12N48)", "note": "No value, as the rock salt phase distorted past our own limit of 0.40 Å rms."}], "agreement": {"margin": 2.0, "all methods": {"on_each_member's_sign": {"agree": 3, "disagree": 0}, "on_each_pair's_order": {"agree": 3, "disagree": 0}}, "LDA against r²SCAN+rVV10": {"on_each_member's_sign": {"agree": 3, "disagree": 0}, "on_each_pair's_order": {"agree": 3, "disagree": 0}, "mean_difference": -9.33, "mean_absolute_difference_as_percent_of_the_mean_size": 1.1, "mean_absolute_difference_in_changes_between_members_as_percent_of_their_mean_size": 30.8}, "HSE06 against r²SCAN+rVV10": {"on_each_member's_sign": {"agree": 3, "disagree": 0}, "on_each_pair's_order": {"agree": 3, "disagree": 0}, "mean_difference": 59.8, "mean_absolute_difference_as_percent_of_the_mean_size": 6.7, "mean_absolute_difference_in_changes_between_members_as_percent_of_their_mean_size": 89.0}, "r²SCAN against r²SCAN+rVV10": {"on_each_member's_sign": {"agree": 2, "disagree": 0}, "on_each_pair's_order": {"agree": 1, "disagree": 0}, "mean_difference": 53.6, "mean_absolute_difference_as_percent_of_the_mean_size": 6.0, "mean_absolute_difference_in_changes_between_members_as_percent_of_their_mean_size": 102.3}, "PBEsol against r²SCAN+rVV10": {"on_each_member's_sign": {"agree": 2, "disagree": 0}, "on_each_pair's_order": {"agree": 1, "disagree": 0}, "mean_difference": -31.3, "mean_absolute_difference_as_percent_of_the_mean_size": 3.5, "mean_absolute_difference_in_changes_between_members_as_percent_of_their_mean_size": 25.0}}}, {"quantity": "the wurtzite phase's gap, in eV", "methods_and_checks": ["DFT, from structures that the learned potential PET-MAD proposed. Each semilocal functional has its own relaxations, and any other method is a single point on those of r²SCAN+rVV10. The gap counts a defect's level. The nearest checks against measurements follow. The HSE06 gap, against AlScN, AlBN, AlYN and ZnMgO films: 12% off on 13 values (mark 10%); the changes are 39% off; 7 of 8 go the right way. This missed our marks."], "members": [{"member": "n = 0 (Ga48N48)", "r²SCAN+rVV10": 2.37, "r²SCAN": 2.36, "PBEsol": 1.89, "LDA": 2.13, "HSE06": 3.26, "G₀W₀@r²SCAN": 3.6}, {"member": "n = 1 (Ga47BN48)", "r²SCAN+rVV10": 2.42, "r²SCAN": 2.41, "PBEsol": 1.94, "LDA": 2.18, "HSE06": 3.32}, {"member": "n = 2 (Ga46B2N48)", "r²SCAN+rVV10": 2.47, "r²SCAN": 2.47, "PBEsol": 1.99, "LDA": 2.23, "HSE06": 3.37}, {"member": "n = 3 (Ga45B3N48)", "r²SCAN+rVV10": 2.53, "r²SCAN": 2.52, "PBEsol": 2.05, "LDA": 2.29, "HSE06": 3.43}, {"member": "n = 4 (Ga44B4N48)", "r²SCAN+rVV10": 2.58, "r²SCAN": 2.58, "PBEsol": 2.1, "LDA": 2.34, "HSE06": 3.49}, {"member": "n = 6 (Ga42B6N48)", "r²SCAN+rVV10": 2.69, "r²SCAN": 2.68, "PBEsol": 2.21, "LDA": 2.45, "HSE06": 3.6}, {"member": "n = 8 (Ga40B8N48)", "r²SCAN+rVV10": 2.68, "r²SCAN": 2.61, "PBEsol": 2.29, "LDA": 2.58, "HSE06": 3.56}, {"member": "n = 10 (Ga38B10N48)", "r²SCAN+rVV10": 2.59, "r²SCAN": 2.55, "PBEsol": 2.18, "LDA": 2.65, "HSE06": 3.49}, {"member": "n = 12 (Ga36B12N48)", "r²SCAN+rVV10": 2.95, "r²SCAN": 2.9, "PBEsol": 2.49, "LDA": 2.76, "HSE06": 3.86}], "agreement": {"margin": 0.03, "all methods": {"on_each_member's_sign": {"agree": 9, "disagree": 0}, "on_each_pair's_order": {"agree": 30, "disagree": 3, "too_close_to_tell": 3}}, "r²SCAN against r²SCAN+rVV10": {"on_each_member's_sign": {"agree": 9, "disagree": 0}, "on_each_pair's_order": {"agree": 32, "disagree": 0, "too_close_to_tell": 4}, "mean_difference": -0.0222, "mean_absolute_difference_as_percent_of_the_mean_size": 0.9, "mean_absolute_difference_in_changes_between_members_as_percent_of_their_mean_size": 13.6}, "PBEsol against r²SCAN+rVV10": {"on_each_member's_sign": {"agree": 9, "disagree": 0}, "on_each_pair's_order": {"agree": 33, "disagree": 0, "too_close_to_tell": 3}, "mean_difference": -0.46, "mean_absolute_difference_as_percent_of_the_mean_size": 17.8, "mean_absolute_difference_in_changes_between_members_as_percent_of_their_mean_size": 16.9}, "LDA against r²SCAN+rVV10": {"on_each_member's_sign": {"agree": 9, "disagree": 0}, "on_each_pair's_order": {"agree": 32, "disagree": 2, "too_close_to_tell": 2}, "mean_difference": -0.186, "mean_absolute_difference_as_percent_of_the_mean_size": 7.7, "mean_absolute_difference_in_changes_between_members_as_percent_of_their_mean_size": 47.6}, "HSE06 against r²SCAN+rVV10": {"on_each_member's_sign": {"agree": 9, "disagree": 0}, "on_each_pair's_order": {"agree": 34, "disagree": 0, "too_close_to_tell": 2}, "mean_difference": 0.9, "mean_absolute_difference_as_percent_of_the_mean_size": 34.8, "mean_absolute_difference_in_changes_between_members_as_percent_of_their_mean_size": 5.5}}}, {"quantity": "the barrier to uniform reversal by the layered hexagonal structure, in meV per formula unit", "methods_and_checks": ["DFT, from structures that the learned potential PET-MAD proposed. Each semilocal functional has its own relaxations, and any other method is a single point on those of r²SCAN+rVV10. A barrier is its top over the starting state, so it leaves out the larger climb from any lower structure on the way. Barriers have no measured values. The nearest checks against measurements follow, for r²SCAN+rVV10. The steepest slope of a uniform reversal's energy against its polarisation, in stress-free cells, against alloy films' coercive fields: 4.0 times as large on 9 values (mark 50%). This missed our marks. In clamped AlScN it's 6 times. Films switch by nuclei and moving walls. That slope's relative changes, against those of coercive fields: the changes are 39% off; 12 of 14 go the right way. This met our marks."], "members": [{"member": "n = 0 (Ga48N48)", "r²SCAN+rVV10": 490.2, "r²SCAN": 495.4, "PBEsol": 468.1, "LDA": 487.0, "HSE06": 489.7, "RPA@r²SCAN": 488.3}, {"member": "n = 1 (Ga47BN48)", "r²SCAN+rVV10": 481.3, "r²SCAN": 483.8, "PBEsol": 460.6, "LDA": 480.4, "HSE06": 479.5}, {"member": "n = 2 (Ga46B2N48)", "r²SCAN+rVV10": 472.4, "r²SCAN": 472.0, "PBEsol": 453.5, "LDA": 474.3, "HSE06": 469.0}, {"member": "n = 3 (Ga45B3N48)", "r²SCAN+rVV10": 454.0, "r²SCAN": 451.4, "PBEsol": 437.8, "LDA": 459.1, "HSE06": 449.5}, {"member": "n = 4 (Ga44B4N48)", "r²SCAN+rVV10": 437.5, "r²SCAN": 433.1, "PBEsol": 423.4, "LDA": 445.3, "HSE06": 432.1}, {"member": "n = 6 (Ga42B6N48)", "r²SCAN+rVV10": 414.8, "r²SCAN": 405.4, "PBEsol": 405.5, "LDA": 428.9, "HSE06": 406.0}, {"member": "n = 8 (Ga40B8N48)", "r²SCAN+rVV10": 397.6, "r²SCAN": 384.8, "PBEsol": 391.6, "LDA": 415.8, "HSE06": 387.2}, {"member": "n = 10 (Ga38B10N48)", "r²SCAN+rVV10": 411.3, "r²SCAN": 391.5, "PBEsol": 406.8, "LDA": 432.1, "HSE06": 396.9}, {"member": "n = 12 (Ga36B12N48)", "r²SCAN+rVV10": 351.1, "r²SCAN": 332.4, "PBEsol": 356.0, "LDA": 382.2, "HSE06": 338.1}], "agreement": {"margin": 2.0, "all methods": {"on_each_member's_sign": {"agree": 9, "disagree": 0}, "on_each_pair's_order": {"agree": 35, "disagree": 1}}, "r²SCAN against r²SCAN+rVV10": {"on_each_member's_sign": {"agree": 9, "disagree": 0}, "on_each_pair's_order": {"agree": 36, "disagree": 0}, "mean_difference": -6.71, "mean_absolute_difference_as_percent_of_the_mean_size": 1.9, "mean_absolute_difference_in_changes_between_members_as_percent_of_their_mean_size": 20.1}, "PBEsol against r²SCAN+rVV10": {"on_each_member's_sign": {"agree": 9, "disagree": 0}, "on_each_pair's_order": {"agree": 35, "disagree": 0, "too_close_to_tell": 1}, "mean_difference": -11.9, "mean_absolute_difference_as_percent_of_the_mean_size": 3.0, "mean_absolute_difference_in_changes_between_members_as_percent_of_their_mean_size": 19.5}, "LDA against r²SCAN+rVV10": {"on_each_member's_sign": {"agree": 9, "disagree": 0}, "on_each_pair's_order": {"agree": 35, "disagree": 1}, "mean_difference": 10.5, "mean_absolute_difference_as_percent_of_the_mean_size": 2.6, "mean_absolute_difference_in_changes_between_members_as_percent_of_their_mean_size": 25.2}, "HSE06 against r²SCAN+rVV10": {"on_each_member's_sign": {"agree": 9, "disagree": 0}, "on_each_pair's_order": {"agree": 36, "disagree": 0}, "mean_difference": -6.91, "mean_absolute_difference_as_percent_of_the_mean_size": 1.6, "mean_absolute_difference_in_changes_between_members_as_percent_of_their_mean_size": 11.1}}}, {"quantity": "the barrier on the lowest free path found, in meV per formula unit", "methods_and_checks": ["DFT, from structures that the learned potential PET-MAD proposed. Each semilocal functional has its own relaxations, and any other method is a single point on those of r²SCAN+rVV10. A barrier is its top over the starting state, so it leaves out the larger climb from any lower structure on the way. On a free path the rows of atoms needn't reverse in step, so its barrier depends on the cell's size. The main method is r²SCAN+rVV10. The other methods have only the saddle that is highest in the main one. Barriers have no measured values. The nearest checks against measurements follow, for r²SCAN+rVV10. The steepest slope of a uniform reversal's energy against its polarisation, in stress-free cells, against alloy films' coercive fields: 4.0 times as large on 9 values (mark 50%). This missed our marks. In clamped AlScN it's 6 times. Films switch by nuclei and moving walls. That slope's relative changes, against those of coercive fields: the changes are 39% off; 12 of 14 go the right way. This met our marks."], "members": [{"member": "n = 0 (Ga48N48)", "r²SCAN+rVV10": 126.2, "r²SCAN": 120.0, "PBEsol": 118.5, "LDA": 126.6, "HSE06": 116.4}, {"member": "n = 1 (Ga47BN48)", "r²SCAN+rVV10": 120.1, "r²SCAN": 113.8, "PBEsol": 112.9, "LDA": 120.8, "HSE06": 110.1}, {"member": "n = 2 (Ga46B2N48)", "r²SCAN+rVV10": 114.8, "r²SCAN": 108.6, "PBEsol": 107.6, "LDA": 115.5, "HSE06": 104.8}, {"member": "n = 3 (Ga45B3N48)", "r²SCAN+rVV10": 119.7, "r²SCAN": 113.4, "PBEsol": 112.7, "LDA": 120.9, "HSE06": 109.7}, {"member": "n = 4 (Ga44B4N48)", "r²SCAN+rVV10": 116.5, "r²SCAN": 109.4, "PBEsol": 109.7, "LDA": 118.1, "HSE06": 105.3}, {"member": "n = 6 (Ga42B6N48)", "r²SCAN+rVV10": 111.8, "r²SCAN": 105.9, "PBEsol": 104.9, "LDA": 112.8, "HSE06": 102.0}, {"member": "n = 8 (Ga40B8N48)", "r²SCAN+rVV10": 112.1, "r²SCAN": 105.7, "PBEsol": 107.8, "LDA": 116.2, "HSE06": 102.8}, {"member": "n = 10 (Ga38B10N48)", "r²SCAN+rVV10": 116.2, "r²SCAN": 110.7, "PBEsol": 111.6, "LDA": 119.1, "HSE06": 108.4}, {"member": "n = 12 (Ga36B12N48)", "r²SCAN+rVV10": 92.1, "r²SCAN": 81.8, "PBEsol": 94.0, "LDA": 102.4, "HSE06": 79.0}], "agreement": {"margin": 2.0, "all methods": {"on_each_member's_sign": {"agree": 9, "disagree": 0}, "on_each_pair's_order": {"agree": 27, "disagree": 0, "too_close_to_tell": 9}}, "r²SCAN against r²SCAN+rVV10": {"on_each_member's_sign": {"agree": 9, "disagree": 0}, "on_each_pair's_order": {"agree": 31, "disagree": 0, "too_close_to_tell": 5}, "mean_difference": -6.69, "mean_absolute_difference_as_percent_of_the_mean_size": 5.8, "mean_absolute_difference_in_changes_between_members_as_percent_of_their_mean_size": 13.1}, "PBEsol against r²SCAN+rVV10": {"on_each_member's_sign": {"agree": 9, "disagree": 0}, "on_each_pair's_order": {"agree": 27, "disagree": 0, "too_close_to_tell": 9}, "mean_difference": -5.53, "mean_absolute_difference_as_percent_of_the_mean_size": 5.2, "mean_absolute_difference_in_changes_between_members_as_percent_of_their_mean_size": 29.5}, "LDA against r²SCAN+rVV10": {"on_each_member's_sign": {"agree": 9, "disagree": 0}, "on_each_pair's_order": {"agree": 27, "disagree": 0, "too_close_to_tell": 9}, "mean_difference": 2.54, "mean_absolute_difference_as_percent_of_the_mean_size": 2.2, "mean_absolute_difference_in_changes_between_members_as_percent_of_their_mean_size": 30.8}, "HSE06 against r²SCAN+rVV10": {"on_each_member's_sign": {"agree": 9, "disagree": 0}, "on_each_pair's_order": {"agree": 28, "disagree": 0, "too_close_to_tell": 8}, "mean_difference": -10.1, "mean_absolute_difference_as_percent_of_the_mean_size": 8.8, "mean_absolute_difference_in_changes_between_members_as_percent_of_their_mean_size": 15.4}}}, {"quantity": "the polarisation that reverses by the layered hexagonal structure, in μC/cm²", "methods_and_checks": ["DFT, from structures that the learned potential PET-MAD proposed. Each semilocal functional has its own relaxations, and any other method is a single point on those of r²SCAN+rVV10. The nearest checks against measurements follow, for r²SCAN+rVV10. The polarisation, against the remanent one of AlScN, AlBN, AlYN, AlGdN, GaScN and ZnMgO films: 7% off on 15 values (mark 10%); the changes are 37% off; 6 of 6 go the right way. This met our marks."], "members": [{"member": "n = 0 (Ga48N48)", "r²SCAN+rVV10": 134.2, "r²SCAN": 133.5, "PBEsol": 133.7, "LDA": 136.6}, {"member": "n = 1 (Ga47BN48)", "r²SCAN+rVV10": 135.3, "r²SCAN": 134.7, "PBEsol": 134.9, "LDA": 137.7}, {"member": "n = 2 (Ga46B2N48)", "r²SCAN+rVV10": 136.5, "r²SCAN": 135.9, "PBEsol": 136.1, "LDA": 139.0}, {"member": "n = 3 (Ga45B3N48)", "r²SCAN+rVV10": 137.6, "r²SCAN": 136.9, "PBEsol": 137.2, "LDA": 140.1}, {"member": "n = 4 (Ga44B4N48)", "r²SCAN+rVV10": 138.3, "r²SCAN": 137.6, "PBEsol": 137.9, "LDA": 140.8}, {"member": "n = 6 (Ga42B6N48)", "r²SCAN+rVV10": 141.0, "r²SCAN": 140.3, "PBEsol": 140.7, "LDA": 143.6}, {"member": "n = 8 (Ga40B8N48)", "r²SCAN+rVV10": 142.1, "r²SCAN": 141.3, "PBEsol": 142.1, "LDA": 145.6}, {"member": "n = 10 (Ga38B10N48)", "r²SCAN+rVV10": 143.4, "r²SCAN": 142.1, "PBEsol": 143.6, "LDA": 147.6}, {"member": "n = 12 (Ga36B12N48)", "r²SCAN+rVV10": 144.7, "r²SCAN": 143.8, "PBEsol": 144.8, "LDA": 147.9}], "agreement": {"margin": 0.3, "all methods": {"on_each_member's_sign": {"agree": 9, "disagree": 0}, "on_each_pair's_order": {"agree": 35, "disagree": 0, "too_close_to_tell": 1}}, "r²SCAN against r²SCAN+rVV10": {"on_each_member's_sign": {"agree": 9, "disagree": 0}, "on_each_pair's_order": {"agree": 36, "disagree": 0}, "mean_difference": -0.778, "mean_absolute_difference_as_percent_of_the_mean_size": 0.6, "mean_absolute_difference_in_changes_between_members_as_percent_of_their_mean_size": 4.8}, "PBEsol against r²SCAN+rVV10": {"on_each_member's_sign": {"agree": 9, "disagree": 0}, "on_each_pair's_order": {"agree": 36, "disagree": 0}, "mean_difference": -0.233, "mean_absolute_difference_as_percent_of_the_mean_size": 0.2, "mean_absolute_difference_in_changes_between_members_as_percent_of_their_mean_size": 6.4}, "LDA against r²SCAN+rVV10": {"on_each_member's_sign": {"agree": 9, "disagree": 0}, "on_each_pair's_order": {"agree": 35, "disagree": 0, "too_close_to_tell": 1}, "mean_difference": 2.87, "mean_absolute_difference_as_percent_of_the_mean_size": 2.1, "mean_absolute_difference_in_changes_between_members_as_percent_of_their_mean_size": 14.8}}}]}